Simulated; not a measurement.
{"formula": "Tb2SiCl2", "space_group": "P-3m1", "property": "point defect", "of": {"defect": "P on Si's site"}, "method": {"name": "HSE06 supercell at one k-point, with the atoms held where r²SCAN+rVV10 left them after a search in PBEsol, and corrected for its size", "program": "VASP 6.6.1, with our DFT code for the band gap and the permittivities, and pydefect 0.10.1 for the correction", "known_error": "Twenty donors' levels were 0.13 eV from measured ones on average, but the eight deeper than 0.1 eV were 0.3 off and the worst 1.2; those tests had no host whose gap r²SCAN closes."}, "notes": ["Charges from +1 to −1 were calculated, in a supercell of 50 atoms whose images lie 10.7 Å apart. There, at one mean-value k-point, away from Γ, VASP relaxed nine defect structures with PBEsol, and then, with r²SCAN+rVV10, the best at each charge that the defect held. A relaxation stops, often at its first step in the second functional, once it is predicted to gain under 4 meV more in the first or 8 meV in the second, and that gain is counted. One that runs out of steps may have up to 50 meV left. The size correction (after Kumagai and Oba) uses a static permittivity of 6 to 36 by axis, from our DFT code's perturbation theory with r²SCAN. That functional gives this crystal next to no gap, so the permittivity is a rough one, from a coarse k-mesh that avoids the points of high symmetry.", "A shallow level's depth isn't the hybrid's own, since the model takes its mass and permittivity from the study in r²SCAN.", "The remaining notes are on the crystal's structure and ground state.", "Tb is calculated as trivalent, with its 4f electrons held in the core, so their moment and levels are left out. Its PAW file is pslibrary's, regenerated with an added f projector that was set by agreement with VASP."], "caution": "Some of these results are doubtful; see the notes after them.", "structure": {"cell": {"a": 4.056, "c": 9.167}, "sites": [["Tb", "2d", "1/3", "2/3", 0.1772], ["Si", "1a", 0, 0, 0], ["Cl", "2d", "1/3", "2/3", 0.6533]], "relaxed_in": "r²SCAN+rVV10", "starting_structure": "a calculated one from the Open Quantum Materials Database"}, "values": {"host_band_gap_eV": 0.19, "stable_charges": [1, 0], "transition_levels": [{"charges": "+1/0", "above_valence_band_eV": 0.19, "below_conduction_band_eV": 0.0, "kind": "shallow donor"}]}, "ground_state": {"method": "r²SCAN+rVV10", "program": "our DFT code", "energy_above_hull_meV_per_atom": 0, "magnetic_order_without_4f_moments": "none"}, "notes_on_the_results": {"notes": ["VASP then ran HSE06 on two of the defect's structures and on the perfect cell, with the atoms held. Those are the states that were stable in r²SCAN or might become so, and the hybrid hasn't tested any other charge. The valence-band top is the perfect cell's highest level, moved by r²SCAN's step from its k-point to the true top, and the gap of 0.2 eV is HSE06's by our DFT code. The 4f electrons of Tb are held in the core, so any band edge, level or trapping that they would bring is left out.", "As the Fermi level rises through the gap, the defect's charge goes from +1 to 0. (+1/0) is shallow: no deeper state of its electron was found, and a hydrogen-like model with a calculated band mass of 0.25 free-electron masses binds it by under 0.01 eV. No negative state was found to be stable in the gap.", "Counting from the valence-band top, the study from r²SCAN+rVV10's energies, in the same gap, has (+1/0) shallow, under 0.01 eV from the conduction-band bottom by a hydrogen-like model.", "At a charge of +1, it has 6 Tb at 2.84 Å, where Si had 6 Tb at 2.85 Å.", "In HSE06 some of the charge is in a band at a charge of 0, so that state is left out.", "At a charge of −1 the extra electrons spread widely from each of the search's usual starting structures that settled in PBEsol, whose conduction band lies too low. So three distorted starting structures were relaxed again at a k-point where that band lies 0.07 eV higher. None gave a settled structure with those electrons localised in the gap. A DX centre isn't ruled out.", "These further numbers aren't settled. A state at a charge of 0 isn't counted, since some of the charge is in a band. If it is counted, then by HSE06's own states, at +1 and 0, (+1/0) lies 0.36 eV inside the conduction band. The energy of so spread an electron depends on the cell. At its one k-point, the perfect crystal's lowest empty level lies 0.59 eV above the conduction-band bottom, and the electron gains up to 0.10 eV by exchange with itself.", "With so narrow a gap in r²SCAN the bands are far from parabolic, so the band mass is rough, and so is a shallow level's depth. Only the nearest neighbours are listed, so longer bonds may be left out.", "In r²SCAN+rVV10 the crystal's bands meet or nearly do, so its step to the valence-band top is rough.", "The remaining notes are on the crystal's structure and ground state.", "The ground state's bands, in r²SCAN+rVV10, touch or overlap only slightly, and that functional can close a real gap."]}, "run_times": {"this_property": ["Our DFT code, r²SCAN single point, 2 runs (5 atoms): 5 s (72 k-points) and 11 s (882 k-points) on 4 vCPUs (Intel Xeon).", "Our DFT code, r²SCAN single point with band energies, 3 runs (5 atoms): from 5 s (196 k-points, bands at 4 k-points) to 18 s (450 k-points, bands at 207 k-points) on 4 vCPUs (Intel Xeon), summing to 30 s.", "Our DFT code, r²SCAN single point with band energies (5 atoms, 450 k-points, bands at 640 k-points): 15 s on 16 vCPUs (Intel Xeon).", "Our DFT code, HSE06 single point (5 atoms, 144 k-points): 20 s on 16 vCPUs (Intel Xeon).", "Our DFT code, HSE06 single point with band energies (5 atoms, 144 k-points, bands at 6 k-points): 51 s on 16 vCPUs (Intel Xeon).", "Our DFT code, r²SCAN DFPT permittivity and Born charges with their ground state (5 atoms, 81 k-points): 1.9 min on 4 vCPUs (Intel Xeon).", "Our DFT code, r²SCAN DFPT Γ-point phonons with their ground state (5 atoms, 81 k-points): 2.8 min on 4 vCPUs (Intel Xeon).", "pydefect, finite-size charge corrections, 9 runs: 2 to 3 s each on 4 vCPUs (AMD EPYC), summing to 19 s.", "Its runs, timed or not, include those on the perfect crystal, and the semilocal search for the defect's structures."]}}